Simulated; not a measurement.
{"formula": "Sc9MgZr2", "space_group": "P4/mmm", "property": "magnetic ground state among collinear orders", "method": {"name": "r²SCAN", "program": "dft", "known_error": "On metals with no moment on V to Ni or in an f shell in our tests, it told rightly whether a magnet has a net moment or is an antiferromagnet in 4 of 7, gave moments to 7 of 18 that have no magnetic order, and made weak magnets' moments several times too large. Its competing phases and elements may have used any of our builds. Put on one zero, their energies agreed within 0.13 meV per atom in nine of ten, but about one magnetic run in fifty ended in another state."}, "notes": ["The moments are spins alone, and a site's is that within a sphere whose radius is about 0.4 of its atom's shortest bond.", "A label such as Sc1 counts that element's sites, in the structure's order.", "The polarisation is averaged over about 0.1 eV.", "r²SCAN can give a metal moments that are too large, or that the real one lacks, and can choose the wrong order."], "caution": "Some of these results are doubtful; see the notes after them.", "structure": {"cell": {"a": 4.647, "c": 13.584}, "sites": [["Sc", "1a", 0, 0, 0], ["Sc", "2e", 0, 0.5, 0.5], ["Sc", "2g", 0, 0, 0.3321], ["Sc", "4i", 0, 0.5, 0.1708], ["Mg", "1c", 0.5, 0.5, 0], ["Zr", "2h", 0.5, 0.5, 0.3341]], "relaxed_in": "r²SCAN", "starting_structure": "a calculated one from the Alexandria database"}, "values": {"magnetic_order": "ferrimagnetic", "kind_of_order_is_decided_in_this_method": false, "net_moment_μB_per_formula_unit": 1.79, "magnetisation_T": 0.071, "site_moments_μB": {"Sc1": 0.55, "Sc2": -0.4, "Sc3": -0.04, "Sc4": 0.41, "Mg": 0.07, "Zr": -0.08}, "spin_polarisation_at_fermi_level_percent": 26, "list_of_orders": [{"order": "the ground state's order (spins opposed in none of the Sc2–Sc2 pairs at 3.29 Å, all of the Sc2–Sc4 pairs at 4.47 Å, none of the Sc4–Sc4 pairs at 4.65 Å and all of the Sc1–Sc2 pairs at 7.18 Å)", "energy_meV_per_magnetic_atom": 0}, {"order": "spins opposed in none of the Sc2–Sc2 pairs at 3.29 Å, all of the Sc2–Sc4 pairs at 4.47 Å and none of the Sc4–Sc4 pairs at 4.65 Å (0.3 μB on only 6/7 of the Sc)", "energy_meV_per_magnetic_atom": 1.9}, {"order": "spins opposed in 1/5 of the Sc4–Sc4 pairs at 4.65 Å (0.3 μB on only 4/7 of the Sc)", "energy_meV_per_magnetic_atom": 4.1}]}, "ground_state": {"method": "r²SCAN", "program": "dft", "energy_above_hull_meV_per_atom": 66}, "notes_on_the_results": {"notes": ["By their coarse meshes of k-points, the list's energies can be several meV off.", "The magnetic order is undecided, since the lowest states are too close to rank with confidence. One of them has a net moment of 0.2 μB per formula unit, and the values are for another. Spins are parallel out to 3.29 Å, and opposed in all of the Sc2–Sc4 pairs at 4.47 Å and in none of the Sc4–Sc4 pairs at 4.65 Å.", "This is the lowest state found from 29 collinear starts. The list's distances and energies, per magnetic atom, are from rougher runs with fewer k-points, on the structure relaxed from parallel spins. Some spins of a parallel start turned over by themselves, so there is no relaxed parallel state to compare with. One of the rougher runs did end with its spins parallel (0.5 μB on only 3/7 of the Sc), at +5.3 on the list's scale. The list leaves out further states, from +5.3 up. The atoms that count as magnetic here are 7/9 of the Sc."]}}